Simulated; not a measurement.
{"formula": "SrNi2Cu", "space_group": "R3m", "property": "electric field gradients and quadrupole couplings", "method": {"name": "r²SCAN", "program": "our DFT code", "known_error": "In our tests on 74 crystals, none a known magnet or with a U, 83 quadrupole couplings lay typically 10% from the measured ones, but small ones can be far off, and in four salts with nearly degenerate d orbitals Fe's Mössbauer splittings were mostly 1.6 to 3 times too large."}, "notes": ["The gradients are for atoms at rest. Vzz is the tensor's principal value of largest size. A coupling is the size of eQVzz/h, for the isotope's tabulated quadrupole moment Q (Stone, IAEA, INDC(NDS)-0833, 2021). A site's number counts its element's sites in the structure's order.", "The gradients are those of the magnetic state, whose order, uneven filling of the orbitals or slight distortion can give a site a gradient or an asymmetry that the structure's symmetry forbids. Where it makes a site's atoms differ, the largest is given. An NQR line leaves out the hyperfine field of that order, which would split it."], "caution": "Some of these results are doubtful; see the notes after them.", "structure": {"cell": {"a": 4.073, "c": 15.43}, "sites": [["Sr", "3a", 0, 0, 0], ["Ni", "3a", 0, 0, 0.1866], ["Ni", "3a", 0, 0, 0.5074], ["Cu", "3a", 0, 0, 0.8124]], "relaxed_in": "r²SCAN", "starting_structure": "a calculated one from the Alexandria database"}, "values": {"sites": {"Sr": {"Vzz_1e21_V_per_m2": -9.26, "asymmetry": 0.0, "isotope": "87Sr", "quadrupole_coupling_size_MHz": 68.3, "highest_NQR_line_MHz": 11.4}, "Ni1": {"Vzz_1e21_V_per_m2": -1.86, "asymmetry": 0.0, "isotope": "61Ni", "quadrupole_coupling_size_MHz": 7.29, "highest_NQR_line_MHz": 3.64}, "Ni2": {"Vzz_1e21_V_per_m2": -3.35, "asymmetry": 0.0, "isotope": "61Ni", "quadrupole_coupling_size_MHz": 13.1, "highest_NQR_line_MHz": 6.56}, "Cu": {"Vzz_1e21_V_per_m2": 5.84, "asymmetry": 0.0, "Vzz_axis": "along c", "isotope": "63Cu", "quadrupole_coupling_size_MHz": 31.0, "highest_NQR_line_MHz": 15.5}}}, "ground_state": {"method": "r²SCAN", "program": "our DFT code", "energy_above_hull_meV_per_atom": 15, "magnetic_order": "ferromagnetic", "kind_of_order_is_decided_in_this_method": false}, "notes_on_the_results": {"notes": ["By Löwdin's projections, Cu's d orbitals hold 9.74 electrons, and dxy + dx²−y² − (dxz + dyz)/2 − dz² is −0.05, with z along the axis of Vzz. These counts move charge from anions to cations, so they compare only between sites with like neighbours, and to about 0.03 electron. A positive imbalance makes Vzz more positive, but uneven p orbitals, which aren't counted, often outweigh it.", "The gradient at Ni1 and Ni2 is less sure than the known error says. In our repeats of gradients over 0.3 × 10²¹ V/m² that passed our other checks, our DFT code's and VASP's sizes differed by over a quarter at 17 of 48 sites of Ni and 12 of 44 of Ir, against 4% of all others.", "At Sr, Ni1 and Ni2, a coarser mesh of k-points may change the gradient by up to a quarter, or by 0.04 × 10²¹ V/m² where it is small.", "The remaining notes are on the crystal's structure and ground state.", "The magnetic order is undecided, since the lowest states are too close to rank with confidence. DFT often gives a metal weak moments that the real one lacks, so this one's may not be real."]}, "run_times": {"this_property": ["Our DFT code, r²SCAN single point with electric field gradients, 2 runs (4 atoms, spin-polarised): 64 s (5,600 k-points) and 3.0 min (15,680 k-points) on 16 vCPUs (AMD EPYC).", "Our DFT code, r²SCAN single point (4 atoms, 4,000 k-points, spin-polarised): 55 s on 16 vCPUs (AMD EPYC).", "Together these used 80 vCPU-minutes."]}}